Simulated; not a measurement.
{"material": "amorphous In₅₂Sn₄₈ oxide", "family": "amorphous oxide semiconductors", "design": {"base": "In", "second": "Sn", "second_percent": 48, "third": null, "third_percent": 0, "fourth": null, "fourth_percent": 0}, "nominal_atomic_percent": {"In": 18.98, "O": 63.5, "Sn": 17.52}, "method": "One cell of this glass, which learned potentials quenched from the melt and DFT then relaxed. One cell's values scatter about the glass's. Springs kept the hot anions from pairing. So fast a quench leaves more disorder than a real glass has, and the composition may really crystallise or unmix. VASP then calculated the cells in r²SCAN+rVV10 at one k-point, without spin. A cell counts as relaxed if no force is over 0.15 eV/Å. A learned potential proposes how the ions follow a strain or a field, and directions in which it slides are pinned. That can leave one cell's modulus a fifth too high. The moduli are Voigt's averages, an upper bound. Neighbours are counted within 1.32 times the cation's usual distance to its three nearest anions, and their means are over the cations. The mean bond length averages each kind of bond's median. The formation energy is from the elements' crystals and molecules, whose runs had their own cutoff and k-meshes, with no correction. The electrons' responses are plain r²SCAN's. ε∞ is from our DFT code, by perturbation theory on a 3×3×3 mesh, with the cells as VASP had relaxed them. The ions' part of κ is VASP's, with Born charges from a finite field at one k-point. The spectrum is VASP's, of independent electrons on a 3×3×3 mesh, with the empty bands raised by HSE06's shift. Tauc's line is fitted where α is 30,000 to 200,000 per cm, and no gap is given where it ends well below the cells' lowest transitions. The index is at 633 nm, from our DFT code's ε∞, with that spectrum's dispersion.", "check_against_measurements": {"summary": "Against measurements on dense films and bulk glasses of oxides and oxynitrides, this method's mean error, and its root-mean-square error in a change, were: density 1% low and 5% (45 cases); Young's modulus 18% low and 21% (29 cases); index 1% high and 3% (34 cases); dielectric constant κ 3% low and 37% (76 cases); Tauc gap 13% low and 23% (31 cases, and 1 with no value). Over amorphous materials of all sorts, they were 1% high and 2% for 50 bond lengths, and 1% high and 13% for 53 coordination numbers. No formation energy or thermal conductivity was compared. Those cases had ε∞ from VASP's finite field at one k-point, so the index and κ with our DFT code's ε∞ haven't been compared with measurements.", "properties": {"density": {"bar": "met", "least_change_taken_as_resolved": "12%"}, "Young's modulus": {"bar": "missed, with an error in a change of 21% (23% among films), against a bar of 11% and 64% for predicting no change", "least_change_taken_as_resolved": "26%"}, "refractive index": {"bar": "missed, with an error in a change of 4.1% among films, against a bar of 3.5% and 19% for predicting no change", "least_change_taken_as_resolved": "7%"}, "dielectric constant κ": {"bar": "missed, with an error in a change of 37% (45% among films), against a bar of 15% and 90% for predicting no change", "least_change_taken_as_resolved": "57%"}, "mean bond length": {"bar": "missed, with an error in a change of 2.7% among films, against a bar of 2% and 22% for predicting no change", "least_change_taken_as_resolved": "4%"}, "mean coordination number": {"bar": "missed, with an error in a change of 13% (15% among films), against a bar of 10% and 69% for predicting no change", "least_change_taken_as_resolved": "17%"}}}, "atoms_in_the_cell": {"In": 18, "O": 61, "Sn": 17}, "density_g_per_cm3": 6.831, "youngs_modulus_gpa": 128.772, "mean_coordination": 5.8, "mean_bond_length_angstrom": 2.118, "formation_energy_ev_per_atom": -1.79, "static_dielectric_constant": 16.014, "refractive_index": 2.173, "bulk_modulus_gpa": 116.645, "shear_modulus_gpa": 48.925, "electronic_dielectric_constant": 4.446, "hse06_gap_between_levels_at_gamma_ev": 2.2, "failures": [], "structure_from_the_learned_potential": {"cubic_cell_side_angstrom": 10.725, "positions_angstrom": {"In": [[6.482, 1.122, 8.103], [2.608, 3.613, 1.079], [7.945, 3.89, 9.449], [7.89, 1.445, 1.263], [4.413, 6.03, 3.427], [1.137, 6.661, 2.436], [5.257, 8.986, 2.398], [10.511, 1.794, 3.47], [6.628, 6.65, 8.373], [10.274, 10.679, 6.239], [4.636, 2.033, 3.101], [1.984, 4.142, 4.8], [8.383, 7.164, 1.005], [1.636, 2.586, 8.37], [8.388, 4.839, 3.521], [2.664, 9.693, 7.666], [5.354, 9.259, 6.245], [6.002, 4.341, 6.124]], "O": [[2.432, 5.11, 2.897], [3.006, 1.032, 7.825], [5.46, 10.069, 8.366], [4.946, 6.754, 1.507], [5.049, 4.104, 2.647], [6.766, 2.965, 0.261], [5.091, 5.519, 7.591], [9.147, 0.989, 4.889], [6.995, 7.922, 6.788], [1.964, 2.01, 10.307], [8.488, 7.777, 3.149], [8.828, 10.215, 7.762], [7.486, 5.49, 1.805], [7.818, 4.886, 7.494], [7.911, 3.459, 5.213], [10.389, 8.226, 1.571], [3.488, 10.408, 5.692], [1.112, 4.698, 0.052], [1.498, 5.994, 5.97], [0.008, 4.122, 8.036], [4.777, 10.098, 0.528], [7.932, 8.003, 9.585], [9.97, 6.823, 7.636], [9.475, 0.231, 2.273], [6.984, 8.808, 1.167], [2.39, 6.239, 8.829], [3.963, 5.17, 5.243], [9.382, 5.256, 10.344], [6.662, 1.204, 2.928], [3.668, 8.024, 6.866], [2.864, 2.242, 4.464], [8.26, 2.274, 8.09], [2.209, 7.465, 0.81], [4.02, 4.739, 10.705], [9.323, 5.966, 5.224], [9.348, 8.814, 5.312], [0.008, 3.408, 5.079], [3.468, 8.082, 3.399], [2.41, 9.758, 9.748], [9.469, 2.392, 10.59], [0.786, 8.053, 4.001], [0.907, 2.864, 2.117], [6.685, 5.459, 10.015], [3.986, 2.068, 1.169], [8.935, 3.031, 2.464], [5.305, 2.685, 7.491], [2.683, 3.634, 6.894], [0.68, 9.023, 7.069], [10.233, 10.053, 10.012], [6.606, 5.793, 4.538], [6.543, 0.304, 6.13], [6.076, 8.693, 4.337], [5.076, 7.723, 9.522], [0.155, 1.246, 7.784], [5.442, 2.525, 4.984], [10.145, 5.494, 2.366], [4.157, 10.704, 3.082], [7.5, 0.384, 10.06], [0.156, 7.624, 9.825], [0.725, 10.632, 4.283], [1.858, 10.275, 1.663]], "Sn": [[9.607, 8.595, 8.607], [0.087, 7.379, 5.828], [2.577, 9.831, 3.866], [6.258, 9.355, 10.096], [9.435, 4.209, 6.441], [3.287, 6.024, 6.993], [3.718, 6.696, 10.508], [0.987, 9.053, 0.284], [10.223, 3.926, 1.074], [9.865, 9.275, 3.265], [3.125, 0.497, 0.321], [9.42, 0.958, 9.154], [5.871, 4.657, 0.925], [0.366, 5.746, 9.198], [3.839, 1.924, 6.247], [7.602, 7.526, 4.931], [7.259, 1.526, 4.783]]}}, "structure_relaxed_by_dft": {"cubic_cell_side_angstrom": 10.715, "positions_angstrom": {"In": [[6.505, 1.127, 8.081], [2.615, 3.615, 1.088], [7.958, 3.905, 9.445], [7.891, 1.436, 1.254], [4.432, 6.023, 3.434], [1.152, 6.654, 2.451], [5.251, 8.967, 2.384], [10.511, 1.782, 3.474], [6.618, 6.647, 8.363], [10.268, 10.665, 6.223], [4.624, 2.024, 3.09], [1.973, 4.134, 4.79], [8.344, 7.146, 0.975], [1.639, 2.592, 8.374], [8.392, 4.829, 3.526], [2.65, 9.687, 7.662], [5.345, 9.254, 6.24], [5.983, 4.335, 6.121]], "O": [[2.453, 5.1, 2.891], [3.014, 1.034, 7.844], [5.462, 10.069, 8.349], [4.944, 6.781, 1.519], [5.049, 4.093, 2.642], [6.772, 2.962, 0.245], [5.074, 5.511, 7.603], [9.135, 0.991, 4.885], [6.978, 7.912, 6.775], [1.935, 2.0, 10.311], [8.465, 7.747, 3.132], [8.819, 10.219, 7.747], [7.476, 5.475, 1.821], [7.798, 4.887, 7.493], [7.893, 3.449, 5.207], [10.367, 8.209, 1.562], [3.483, 10.41, 5.691], [1.122, 4.688, 0.052], [1.49, 5.991, 5.961], [0.002, 4.123, 8.038], [4.764, 10.084, 0.515], [7.921, 8.014, 9.562], [9.944, 6.815, 7.63], [9.464, 0.222, 2.271], [6.993, 8.821, 1.165], [2.388, 6.234, 8.82], [3.96, 5.159, 5.243], [9.382, 5.274, 10.36], [6.654, 1.181, 2.909], [3.658, 8.016, 6.857], [2.842, 2.224, 4.457], [8.289, 2.298, 8.055], [2.195, 7.451, 0.803], [4.025, 4.75, 10.701], [9.301, 5.944, 5.234], [9.312, 8.806, 5.304], [10.713, 3.404, 5.077], [3.429, 8.069, 3.405], [2.398, 9.737, 9.741], [9.477, 2.401, 10.574], [0.75, 8.033, 4.002], [0.922, 2.854, 2.131], [6.71, 5.492, 10.034], [3.993, 2.064, 1.149], [8.927, 3.012, 2.464], [5.311, 2.681, 7.485], [2.678, 3.631, 6.886], [0.671, 9.006, 7.059], [10.23, 10.058, 9.996], [6.581, 5.787, 4.54], [6.553, 0.297, 6.114], [6.056, 8.677, 4.326], [5.079, 7.732, 9.516], [0.175, 1.246, 7.759], [5.43, 2.512, 4.969], [10.163, 5.461, 2.401], [4.17, 10.687, 3.082], [7.505, 0.399, 10.036], [0.157, 7.628, 9.808], [0.725, 10.619, 4.285], [1.863, 10.263, 1.67]], "Sn": [[9.597, 8.594, 8.594], [0.065, 7.361, 5.824], [2.577, 9.836, 3.858], [6.263, 9.365, 10.081], [9.41, 4.176, 6.45], [3.277, 6.021, 6.984], [3.721, 6.708, 10.501], [0.975, 9.047, 0.29], [10.227, 3.92, 1.087], [9.836, 9.245, 3.255], [3.116, 0.495, 0.305], [9.432, 0.97, 9.136], [5.874, 4.645, 0.921], [0.373, 5.749, 9.196], [3.83, 1.919, 6.245], [7.582, 7.514, 4.917], [7.248, 1.523, 4.761]]}}, "run_times": ["melt and quench on the learned potential PET-MAD-S 1.6, 6 runs (96 to 104 atoms): 10,281 to 15,500 s each on 4 vCPUs (AMD EPYC).", "r²SCAN response to a field in our DFT code, 4 runs (96 to 104 atoms): 29 to 34 s each on one H100."]}